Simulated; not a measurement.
{"formula": "CaLaAu2Zn2", "space_group": "P-3m1", "property": "plasma frequency and Fermi velocity", "method": {"name": "r²SCAN", "program": "The DFT code and BoltzTraP2 26.3.1", "known_error": "In our tests on 28 metals, its plasma frequencies missed the measured ones by 13% in the median and were mostly too high, most of all in the magnets Fe and FeSn, at 1.7 and 2.6 times the measured."}, "notes": ["BoltzTraP2 interpolated the bands from 1325 irreducible k-points. The sums over the Fermi surface are at 300 K, without spin–orbit coupling. The plasma frequency is Drude's, unscreened. All electrons are taken to have one mean free path λ, which isn't calculated. Correlations that make electrons heavier are left out."], "structure": {"cell": {"a": 4.547, "c": 7.589}, "sites": [["Ca", "1a", 0, 0, 0], ["La", "1b", 0, 0, 0.5], ["Au", "2d", "1/3", "2/3", 0.2422], ["Zn", "2d", "1/3", "2/3", 0.764]], "relaxed_in": "r²SCAN", "starting_structure": "a calculated one from the Alexandria database"}, "values": {"plasma_frequency_eV": 4.65, "rms_fermi_velocity_1e5_m_per_s": 5.45, "resistivity_times_mean_free_path_1e-16_ohm_m2": 14.3, "lowest_plasma_frequency_eV": 3.59, "highest_plasma_frequency_eV": 5.1, "resistivity_times_mean_free_path_along_best_axis_1e-16_ohm_m2": 12.6, "resistivity_times_mean_free_path_along_worst_axis_1e-16_ohm_m2": 19.4}, "ground_state": {"method": "r²SCAN", "program": "dft", "energy_above_hull_meV_per_atom": 18, "magnetic_order": "none"}, "notes_on_the_results": {"notes": ["The plasma frequency is 5.10 eV in the ab plane and 3.59 along c, with a root mean square of 4.65. On their own k-mesh, these sums have 0.63 states per eV and atom at the Fermi level.", "The resistivity times λ is 12.6 × 10⁻¹⁶ Ω m² in the ab plane and 19.4 along c, with a harmonic mean of 14.3."]}, "run_times": {"this_property": ["r²SCAN single point with band energies, 2 runs (6 atoms, 450 k-points): 14 s (bands at 72 k-points) and 21 s (bands at 202 k-points) on 4 vCPUs (AMD EPYC).", "r²SCAN single point with band energies, 5 runs (6 atoms, 450 k-points): from 13 s (bands at 320 k-points) to 21 s (bands at 1,325 k-points) on 16 vCPUs (AMD EPYC), summing to 83 s.", "BoltzTraP2, band interpolation and Boltzmann transport, 4 runs (6 atoms, 6 bands): from 6 s (72 irreducible k-points) to 15 s (1,325 irreducible k-points) on 4 vCPUs (AMD EPYC), summing to 37 s.", "Together these used 27 vCPU-minutes."]}}